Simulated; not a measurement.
{"formula": "LaPdBi", "space_group": "F-43m", "property": "orbital make-up of the electronic states", "method": {"name": "r²SCAN+rVV10, with Löwdin's projections of the states", "program": "our DFT code", "known_error": "In our tests on 61 crystals, our DFT code and VASP agreed within 0.05 eV on a centre and 1 point on a share nine times in ten, but another choice of orbitals often changes a share by 10 to 60% of itself, and typically moves a centre by 0.1 eV, or by 0.3 for an early metal's d and 0.7 for a metal's p."}, "notes": ["Our DFT code projects the states on free atoms' orbitals, made orthogonal by Löwdin's method, and our own script averages over energy, so counts and shares are approximate.", "A shell's centre is the mean energy of the middle 80% of its filled states, over all its element's atoms, and its marks are the means around their 10% and 90% points. Its count includes its share of the bonds, so a formally empty shell has one too.", "Energies are from the valence-band top, and states are counted down to −12 eV, or −17 for La 5d, Bi 6s and Bi 6p. A shell may have gaps between its marks, so its centre is a mean and needn't be a level. Weight in a distant band can pull a mark far out, and the centre too.", "The shares of the highest filled and the lowest empty state are means over any states that are degenerate with them. Those within 0.3 eV can differ, since a flatter band nearby can outweigh that state.", "The rest of the states lies in shells that aren't named, such as most elements' outer s, or in no orbital, as between the atoms. Most metals' empty p shells aren't projected on, so their neighbours' counts and shares take in part of that weight.", "The d shell of La is wide enough to take in part of the neighbours' states, so its weight in the filled states can be too high.", "The f shell of La is empty in the free atom, so its count is mixed in from other states, and its weight in the filled states depends much on the projection.", "r²SCAN puts the empty f levels of La too low, so their share of the lowest empty states can be too high.", "These states are calculated without spin–orbit coupling, which would split Bi 6p, and could mix or swap the make-up of the band edges.", "The remaining notes are on the crystal's structure and ground state.", "The ground state's two gaps alone don't show whether spin–orbit coupling has inverted the bands.", "Without spin–orbit coupling, the gap in r²SCAN+rVV10 of a compound of Pb, Bi or Po can be far wider than the real one, as it is in PbTe and Bi₂Te₃.", "With spin–orbit coupling a gap in r²SCAN+rVV10 is usually too narrow, unless the bands are inverted, so it needn't be nearer the real one than the gap without."], "structure": {"cell": {"a": 6.888}, "sites": [["La", "4a", 0, 0, 0], ["Pd", "4c", 0.25, 0.25, 0.25], ["Bi", "4b", 0.5, 0.5, 0.5]], "relaxed_in": "r²SCAN+rVV10", "starting_structure": "a calculated one from the Materials Project"}, "values": {"filled_shells": {"La 5d": {"electrons_per_atom": 2.1, "centre_eV": -2.38, "lower_mark_eV": null, "upper_mark_eV": -0.9}, "La 4f": {"electrons_per_atom": 0.2, "centre_eV": -2.33, "lower_mark_eV": -4.1, "upper_mark_eV": -0.8}, "Pd 4d": {"electrons_per_atom": 9.3, "centre_eV": -3.24, "lower_mark_eV": -4.0, "upper_mark_eV": -2.0}, "Bi 6s": {"electrons_per_atom": 1.6, "centre_eV": -10.92, "lower_mark_eV": -11.1, "upper_mark_eV": -8.5}, "Bi 6p": {"electrons_per_atom": 3.6, "centre_eV": -2.41, "lower_mark_eV": -4.2, "upper_mark_eV": -1.0}}, "shares_within_0.3_eV_of_the_valence_band_top_percent": {"La 5d": 45, "Bi 6p": 36, "La 4f": 8, "Pd 4d": 7, "the rest": 4}, "shares_within_0.3_eV_of_the_conduction_band_bottom_percent": {"La 5d": 55, "Bi 6p": 18, "Pd 4d": 17, "La 4f": 4, "the rest": 7}, "shares_of_the_highest_filled_state_percent": {"La 5d": 48, "Bi 6p": 34, "La 4f": 10, "Pd 4d": 4, "the rest": 4}, "shares_of_the_lowest_empty_state_percent": {"La 5d": 56, "Pd 4d": 20, "Bi 6p": 15, "La 4f": 2, "the rest": 7}}, "ground_state": {"method": "r²SCAN+rVV10", "program": "our DFT code", "energy_above_hull_meV_per_atom": 0, "magnetic_order": "none"}, "notes_on_the_results": {"notes": ["Part of La 5d lies far down, among the s bands, which pull its lower mark down to −6.5 eV, so that isn't given as a value."]}, "run_times": {"this_property": ["Our DFT code, r²SCAN+rVV10 single point with density of states (3 atoms, 8×8×8 k-mesh, 14×14×14 k-mesh for the density of states): 16 s on 4 vCPUs (AMD EPYC)."]}}